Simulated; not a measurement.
{"formula": "MnB2", "space_group": "P6/mmm", "property": "sound speeds, the Debye temperature, and rough estimates of the thermal conductivity", "method": {"name": "Christoffel's equation for sound, starting from the crystal as relaxed in vdW-DF-cx", "program": "VASP 6.6.1", "run_in": "vdW-DF-cx", "by_quantity": ["Debye temperature, longitudinal speed of sound, transverse speed of sound: vdW-DF-cx, from the elastic constants"], "in_general": "The elastic constants, from strained cells in the ground state's own method, give the speeds and the Debye temperature. Cahill's model gives the conductivity of a glass, and Slack's formula a rough one for the crystal, with no scattering calculated and the anharmonicity guessed from Poisson's ratio. In our test on 51 measured crystals, with r²SCAN's elastic constants, Slack's was typically off by a factor of 2.6, either way. The ground state's own program gives the stresses. Our own scripts fit the elastic constants to them, and apply the published formulas."}, "structure": {"cell": {"a": 2.995, "c": 2.916}, "sites": [["Mn", "1a", 0, 0, 0], ["B", "2d", "1/3", "2/3", 0.5]], "relaxed_in": "vdW-DF-cx", "starting_structure": "a measured one from the Crystallography Open Database"}, "values": {"longitudinal_sound_speed_of_a_polycrystal_in_km/s": 9.19, "shear_sound_speed_of_a_polycrystal_in_km/s": 5.54, "Debye_mean_of_the_sound_speeds_in_km/s": 6.07, "highest_sound_speed_in_any_direction_in_km/s": 10.19, "lowest_sound_speed_in_any_direction_in_km/s": 5.06, "acoustic_impedance_of_a_polycrystal_in_MRayl": 51.5, "Debye_temperature_from_the_elastic_constants_in_K": 920, "least_lattice_thermal_conductivity_at_300_K_by_Cahill's_model_in_W/(m_K)": 1.84, "lattice_thermal_conductivity_at_300_K_by_Slack's_formula_in_W/(m_K)": null}, "notes_on_the_results": {"notes": ["Sound, from the elastic constants by VASP's vdW-DF-cx: in a polycrystal 9.19 km/s lengthwise and 5.54 in shear, from a bulk modulus of 244 GPa, a shear modulus of 172 GPa and a density of 5.61 g/cm³. Its acoustic impedance is 51.5 MRayl.", "The three waves' speeds in km/s are 10.19, 6.35 and 5.06 along a; 7.78, 5.06 and 5.06 along c. Over all directions they range from 5.06 to 10.19.", "Debye temperature: 920 K, from a mean speed of 6.07 km/s, which is over the single crystal's directions and weights the slowest waves most.", "Cahill's model gives 1.84 W/(m K) at 300 K for the conductivity that its lattice would have as a glass, which is roughly the least that it could have.", "In vdW-DF-cx it is a metal, whose electrons carry and scatter heat, so Slack's estimate is left out."]}, "run_times": {"this_calculation": ["The learned potential PET-OMat, finite-difference Hessian to precondition DFT's relaxation, 5 runs (6 atoms): 1 to 8 s each on 4 vCPUs (Intel Xeon), summing to 19 s.", "VASP, vdW-DF-cx relaxation in a fixed cell for the elastic constants, 5 runs (6 atoms, 6,348 k-points, spin-polarised): from 2.2 min (1 step) to 21 min (2 steps) on 16 vCPUs (AMD EPYC), summing to 47 min.", "Together these used 13 vCPU-hours."]}}